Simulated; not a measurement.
{"formula": "NaTlReF6", "space_group": "P-31c", "property": "effective masses", "method": {"name": "r²SCAN without spin–orbit coupling or phonons, as the bare bands' conductivity masses, averaged over each edge's carriers at 300 K", "program": "The DFT code and BoltzTraP2 26.3.1"}, "notes": ["A carrier's mass is the harmonic mean over directions.", "The distance to the next band is the least at one k-point, among the states within 0.1 eV of the edge.", "Spin–orbit coupling on its heavy atoms can change the masses markedly.", "The moments are held in their order, which a real crystal may have lost at 300 K. Another order, even of nearly the same energy, can halve or double a heavy mass.", "Values are capped at 50 mₑ. A heavier mass is only rough, and the interpolation's noise can make it far too light.", "Coordinates of k are in the reciprocal axes of the conventional cell.", "The remaining notes are on the crystal's structure and ground state.", "With spin–orbit coupling a gap in r²SCAN is usually too narrow, so it needn't be nearer the real one than the gap without.", "The magnetic orders were compared without spin–orbit coupling, which is strong on Re, and can change which is lowest.", "r²SCAN can choose the wrong magnetic order, or give one to a crystal that really has none."], "caution": "Some of these results are doubtful; see the notes after them.", "structure": {"cell": {"a": 5.766, "c": 11.521}, "sites": [["Na", "2c", "1/3", "2/3", 0.25], ["Tl", "2b", 0, 0, 0], ["Re", "2d", "2/3", "1/3", 0.25], ["F", "12i", 0.0437, 0.391, 0.655]], "relaxed_in": "r²SCAN", "starting_structure": "a calculated one from the Alexandria database"}, "values": {"electron_mass_mₑ": "over 50", "electron_masses_by_direction_mₑ": {"in the ab plane": "over 50", "along c": "over 50"}, "electron_density_of_states_mass_mₑ": 37, "effective_density_of_conduction_states_at_300_K_per_cm3": 5.7e+21, "conduction_bottom_at": "L", "distance_to_the_next_conduction_band_of_its_spin_eV": 0.01, "hole_mass_mₑ": "over 50", "hole_masses_by_direction_mₑ": {"in the ab plane": "over 50", "along c": "over 50"}, "hole_density_of_states_mass_mₑ": 34, "effective_density_of_valence_states_at_300_K_per_cm3": 4.9e+21, "valence_top_at": "L", "distance_to_the_next_valence_band_of_its_spin_eV": 0.0}, "ground_state": {"method": "r²SCAN", "program": "dft", "energy_above_hull_meV_per_atom": 28, "magnetic_order": "antiferromagnetic", "kind_of_order_is_decided_in_this_method": false}, "notes_on_the_results": {"notes": ["Electrons, whose edge lies at L: 130 mₑ in the ab plane and 1500 along c, with a harmonic mean of 190. Their density-of-states mass, with all bands and valleys, is 37.4 mₑ. At the edge's own wavevector, the next band of its spin lies 0.04 eV higher. Among the states within 0.1 eV of the edge, that vertical distance falls to about 0.01 eV.", "Holes, whose edge lies at L: 87 mₑ in the ab plane and 5300 along c, with a harmonic mean of 130. Their density-of-states mass, with all bands and valleys, is 33.8 mₑ. At the edge's own wavevector, the next band of its spin lies 0.04 eV lower. Among the states within 0.1 eV of the edge, that vertical distance falls to zero.", "HSE06 puts the valence top near k = (0.64, −0.32, 0.04), so the holes' masses may differ from these.", "The remaining notes are on the crystal's structure and ground state.", "The magnetic order is undecided, since the lowest states are too close to rank with confidence.", "The gap depends on the order: in r²SCAN and on the same k-points, another state, with a net moment of 3.0 μB per formula unit, has a gap that is 0.14 eV narrower.", "Without a U, the gap in r²SCAN of a compound with moments on an open d shell can be several times too narrow."], "on_the_method": {"known_error": "We have no test on magnets or on bands as narrow as its electrons' and holes', whose masses depend strongly on the functional, and whose real carriers often hop as small polarons."}}, "run_times": {"this_property": ["r²SCAN single point with band energies, 5 runs (18 atoms, 150 k-points, spin-polarised): from 12 s (bands at 28 k-points) to 3.2 min (bands at 320 k-points) on 16 vCPUs, summing to 6.7 min.", "BoltzTraP2, band interpolation and Boltzmann transport (18 atoms, 12 bands, 28 irreducible k-points): 7 s on 4 vCPUs (Intel Xeon).", "Together these used 1.8 vCPU-hours."]}}